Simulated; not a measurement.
{"formula": "Pd4Pt3Ag2", "space_group": "C2/m", "property": "orbital make-up of the electronic states", "method": {"name": "r²SCAN, with Löwdin's projections of the states", "program": "our DFT code", "known_error": "In our tests on 61 crystals, our DFT code and VASP agreed within 0.05 eV on a centre and 1 point on a share nine times in ten, but another choice of orbitals often changes a share by 10 to 60% of itself, and typically moves a centre by 0.1 eV, or by 0.3 for an early metal's d and 0.7 for a metal's p."}, "notes": ["Our DFT code projects the states on free atoms' orbitals, made orthogonal by Löwdin's method, and our own script averages over energy, so counts and shares are approximate.", "A shell's centre is the mean energy of the middle 80% of its filled states, over all its element's atoms, and its marks are the means around their 10% and 90% points. Its count includes its share of the bonds, so a formally empty shell has one too.", "Energies are from the Fermi level, and states are counted down to −12 eV. A shell may have gaps between its marks, so its centre is a mean and needn't be a level. Weight in a distant band can pull a mark far out, and the centre too.", "Densities of states are of both spins, and are converged to about 5%, except beside narrow peaks and in dips. Those at the Fermi level are averaged over about 0.1 eV, so beside a steep edge they take in its tail.", "The rest of the states lies in shells that aren't named, such as most elements' outer s, or in no orbital, as between the atoms. Most metals' empty p shells aren't projected on, so their neighbours' counts and shares take in part of that weight.", "These states are calculated without spin–orbit coupling, which would split Pt 5d."], "caution": "The crystal's structure or ground state is in some doubt; see the notes after the results.", "structure": {"cell": {"a": 14.527, "b": 2.754, "c": 7.727, "beta": 115.52}, "sites": [["Pd", "4i", 0.1854, 0, 0.3317], ["Pd", "4i", 0.4817, 0, 0.6723], ["Pt", "2a", 0, 0, 0], ["Pt", "4i", 0.1463, 0, 0.6573], ["Ag", "4i", 0.3328, 0, 0.0013]], "relaxed_in": "r²SCAN", "starting_structure": "a calculated one from the Alexandria database"}, "values": {"filled_shells": {"Pd 4d": {"electrons_per_atom": 9.3, "centre_eV": -2.54, "lower_mark_eV": -4.8, "upper_mark_eV": -0.5}, "Pt 5d": {"electrons_per_atom": 9.0, "centre_eV": -2.68, "lower_mark_eV": -5.1, "upper_mark_eV": -0.5}, "Ag 4d": {"electrons_per_atom": 9.8, "centre_eV": -4.34, "lower_mark_eV": -5.9, "upper_mark_eV": -2.1}}, "states_at_the_fermi_level_per_eV_per_atom": 1.31, "mean_states_per_eV_per_atom_in_ranges_from_the_fermi_level": {"−1.5 to 0 eV": 1.55, "−0.3 to 0 eV": 1.5, "0 to 0.3 eV": 0.95, "0 to 1.5 eV": 0.41}, "shares_at_the_fermi_level_percent": {"Pd 4d": 50, "Pt 5d": 41, "Ag 4d": 2, "the rest": 7}, "states_at_the_fermi_level_per_eV_per_atom_of_its_element": {"Pd 4d": 1.48, "Pt 5d": 1.61, "Ag 4d": 0.12}}, "ground_state": {"method": "r²SCAN", "program": "our DFT code", "energy_above_hull_meV_per_atom": 68, "magnetic_order": "ferromagnetic", "kind_of_order_is_decided_in_this_method": false}, "notes_on_the_results": {"notes": ["Within 1.5 eV of the Fermi level the density of states, per eV and atom and averaged over about 0.1 eV, is highest (1.92) at −0.55 eV. Within 1.5 eV of the Fermi level it is lowest (0.25) at +0.90 eV.", "The remaining notes are on the crystal's structure and ground state.", "The magnetic order is undecided, since the lowest states are too close to rank with confidence. DFT often gives a metal weak moments that the real one lacks, so this one's may not be real.", "The moments vanish in a run with spin–orbit coupling, so the magnetic order that is given may exist only without it."]}, "run_times": {"this_property": ["Our DFT code, r²SCAN single point with density of states (9 atoms, 845 k-points, 5,760-point k-mesh for the density of states, spin-polarised): 13 min on 16 vCPUs (Intel Xeon)."]}}